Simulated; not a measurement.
{"formula": "KCuF3", "space_group": "P4/mbm", "property": "electronic permittivity and Born charges", "method": {"name": "HSE06 perturbation theory, with the ions held, on the structure from r²SCAN, in its magnetic order", "program": "dft", "known_error": "In our tests of HSE06 on 15 magnetic insulators, beside four in which it gave no value or didn't finish, the electronic permittivity was typically 6% from the measured one, and no crystal's mean error was much over 10%, except in two compounds of Eu, whose values were 20 and 51% too high."}, "notes": ["The indices and the reflectance, at normal incidence, hold well below the gap and above the vibrations, and the polarisability is by Clausius and Mossotti's relation. A single permittivity is a mean over directions, and the single index and the reflectance follow from the mean electronic permittivity. The principal indices are listed lowest first, and the birefringence is their spread.", "Tensors have x along a and y in the plane of a and b, and a Born tensor is that of the atom at its site's listed position, with a row for each direction of the field. An element's sites are numbered in the structure's order.", "The structure's stability wasn't tested in HSE06.", "The remaining notes are on the crystal's structure and ground state.", "r²SCAN can choose the wrong magnetic order, or give one to a crystal that really has none."], "caution": "Some of these results are doubtful; see the notes after them.", "structure": {"cell": {"a": 5.827, "c": 3.907}, "sites": [["K", "2a", 0, 0, 0], ["Cu", "2c", 0, 0.5, 0.5], ["F", "2d", 0, 0.5, 0], ["F", "4h", 0.2288, 0.7288, 0.5]], "relaxed_in": "r²SCAN", "starting_structure": "a calculated one from the Materials Project"}, "values": {"electronic_permittivity": 2.34, "refractive_index": 1.53, "principal_refractive_indices": [1.523, 1.523, 1.546], "birefringence": 0.023, "reflectance_below_the_gap": 0.044, "electronic_polarisability_Å3_per_formula_unit": 4.89, "electronic_permittivity_tensor": [[2.32, 0, 0], [0, 2.32, 0], [0, 0, 2.39]], "born_charges_e": [{"site": "K", "mean": 1.2, "tensor": [[1.2, 0.04, 0], [-0.04, 1.2, 0], [0, 0, 1.19]]}, {"site": "Cu", "mean": 2.19, "tensor": [[2.12, 0.16, 0], [0.16, 2.12, 0], [0, 0, 2.31]]}, {"site": "F1", "mean": -1.12, "tensor": [[-0.77, 0.05, 0], [0.05, -0.77, 0], [0, 0, -1.81]]}, {"site": "F2", "mean": -1.13, "tensor": [[-1.28, -0.42, 0], [-0.42, -1.28, 0], [0, 0, -0.84]]}]}, "ground_state": {"method": "r²SCAN", "program": "dft", "energy_above_hull_meV_per_atom": 0, "magnetic_order": "antiferromagnetic"}, "notes_on_the_results": {"notes": ["Where the gap without exact exchange is narrow or closed, as it is here, HSE06's electronic permittivity can be far off.", "The remaining notes are on the crystal's structure and ground state.", "Without a U, the gap in r²SCAN of a compound with moments on an open d shell can be several times too narrow."]}, "run_times": {"this_property": ["HSE06 single point (20 atoms, 36 k-points, spin-polarised): 33 s on 16 vCPUs (AMD EPYC).", "HSE06 DFPT permittivity and Born charges with their ground state (20 atoms, 36 k-points, further k-points of its own for the field's response, spin-polarised): 2.7 min on 32 vCPUs (AMD EPYC).", "Together these used 95 vCPU-minutes."]}}